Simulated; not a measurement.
{"material": "amorphous SiO₂/largely crystalline HfO₂ with an oxide layer of 75% B and 25% Lu", "family": "dipole layers between amorphous silica and largely crystalline hafnia", "design": {"dopant": "Lu", "codopant": "B", "share": 75}, "added_cations_1e14_per_cm2": {"B": 5.44, "Lu": 1.81}, "method": "Learned potentials made this structure. NEP89 quenched the two films, and PET-MAD relaxed them, and then, with every mass set to 25 u, melted the middle of the stack at 5000 K, held it at 3200 K for 4.5 ps, cooled it to 1400 K in 9 ps and then to 100 K, and relaxed it. r²SCAN at 500 eV (PAW, Γ point, dipole correction) then relaxed it for up to 12 steps, towards 0.12 eV/Å. Atoms tagged 0 stayed where the potentials put them, and those tagged 2 moved as one body. The undoped stacks' and crystalline oxides' values were calculated beforehand in the DFT code, with the same PAW files. A threshold shift is the vacuum step of a blank, which is the same stack with a layer of HfO₂, less this stack's.", "check_against_measurements": "This method missed its check: for six elements, differences between mean shifts were 0.32 V off, where 0.25 was allowed and predicting no change gives 0.44. That supports a large change's direction, and not its size. The other quantities are unchecked. No measured shift was compared for B. No measured shift was compared for Lu.", "limits": "There is no silicon channel, gate metal or fixed charge, and the layer was put at the interface by hand. The potentials have no explicit long-range electrostatics. PET-MAD's energies favour large dipoles more than r²SCAN's do, so it probably exaggerates differences between layers. The slab's free faces can set its gap. The melt's height is fixed by an assumed volume for each oxide, which the added thickness mostly repeats.", "note": "This is one small glass. Its step scatters from glass to glass by 0.6 to 1.2 V, depending on the layer, so only the mean of many is a prediction. A state's shares are as the DFT code divides it among the atoms, and another division would give other shares.", "zero_of_the_shifts": "The blank only adds HfO₂ to HfO₂, which should shift nothing, yet its vacuum step lies 0.26 ± 0.05 V from that of the stack with no layer, for an unknown cause. So the zero of these shifts is unsure by about that much, and those from the blank were mostly more negative than the measured ones. This layer's mean shift is negative from the blank and positive from the stack with no layer, so the calculation doesn't show which way it moves a threshold.", "threshold_shift_of_all_cells_V": {"mean": -0.133, "standard_error": 0.079, "cells": 128, "mean_from_the_stack_with_no_layer": 0.132}, "r2SCAN": {"vacuum_step_hafnia_less_silica_eV": -1.853, "slab_gap_eV": 4.186, "highest_filled_state_shares": {"Si": 0.03, "O": 0.92, "Hf": 0.0, "Lu": 0.04, "B": 0.0}, "lowest_empty_state_shares": {"Si": 0.0, "O": 0.39, "Hf": 0.6, "Lu": 0.0, "B": 0.0}, "threshold_shift_V": -0.013, "largest_force_left_eV_per_angstrom": 0.108, "dopants": {"B": {"effective_coordination_number": 3.13, "oxygen_bond_angstrom": 1.388, "share_of_its_oxygens_on_Si": 0.28, "share_of_its_oxygens_on_Hf": 0.72}, "Lu": {"effective_coordination_number": 4.95, "oxygen_bond_angstrom": 2.21, "share_of_its_oxygens_on_Si": 0.67, "share_of_its_oxygens_on_Hf": 0.33}}, "Si_O_Si_bridges": 40, "oxygens_on_one_Si": 16, "O_O_bonds": 0}, "structure_from_the_learned_potentials": {"cell_angstrom": [10.5, 10.5, 29.0], "elements": "Si O O O O Si O Si O O O O O O O O Si O O O O Si Si O Si Si Si Si O O O O O O O O O Si O O O Si Si O O O Si O Si Si Si Si O O Si O O O O O O O Si Si O O Si Si O Si O O O O O O O Hf O O O O O O Hf Hf Hf Hf Hf Hf Hf O O Hf Hf Hf Hf Hf Hf Hf Hf Hf Hf O O O O O Hf O O O Hf O O Hf O O O O O O O O O O O O O Hf O O Hf O O O O O Hf O O O O O Lu O O O O O O O O O O Lu B B B O B B B O", "tags": "00000110011001011111111110001000100000011011111001110100100101001111111022111212111212111222212111111221221221112122111222122212221122221112211211111111111111111111", "positions_angstrom": [[9.438, 1.567, 7.457], [3.667, 6.087, 7.617], [10.252, 8.343, 5.837], [7.912, 2.169, 7.61], [0.241, 3.894, 8.738], [0.384, 1.631, 12.388], [6.318, 0.134, 17.49], [0.986, 3.529, 7.365], [6.335, 0.138, 7.372], [4.069, 5.236, 11.172], [8.681, 9.484, 13.202], [3.45, 8.221, 9.14], [4.907, 9.695, 5.48], [0.962, 2.3, 10.978], [9.073, 8.654, 8.336], [2.071, 5.04, 12.82], [2.577, 5.812, 11.461], [7.658, 2.568, 11.13], [1.451, 5.541, 10.314], [1.438, 4.912, 15.394], [2.839, 9.757, 12.982], [7.867, 8.317, 12.298], [8.012, 2.698, 12.721], [2.802, 7.369, 11.873], [10.437, 5.126, 9.805], [6.342, 1.71, 7.727], [2.511, 9.424, 8.55], [1.383, 8.343, 6.04], [9.447, 2.035, 12.972], [2.467, 2.821, 7.487], [5.47, 8.047, 7.42], [5.261, 2.635, 6.911], [5.818, 3.967, 9.782], [9.355, 0.16, 6.677], [1.267, 4.969, 6.691], [10.402, 2.577, 6.601], [9.43, 6.233, 9.077], [3.481, 10.419, 5.892], [10.253, 1.352, 8.851], [1.885, 10.435, 9.645], [5.518, 6.581, 9.486], [2.72, 5.62, 6.37], [2.157, 5.761, 14.252], [9.515, 4.878, 11.156], [5.955, 1.552, 9.302], [4.49, 4.23, 17.647], [8.297, 5.431, 12.116], [7.583, 8.795, 6.091], [6.082, 9.27, 6.556], [6.15, 2.565, 10.514], [5.914, 1.464, 18.4], [9.414, 7.808, 9.663], [2.229, 6.995, 5.606], [0.159, 0.179, 11.51], [9.071, 9.065, 6.748], [2.196, 9.582, 5.321], [6.803, 5.608, 11.484], [1.453, 8.596, 7.646], [3.56, 4.339, 5.704], [8.228, 8.284, 10.704], [3.37, 10.364, 7.532], [0.282, 8.094, 10.441], [4.518, 7.212, 8.429], [3.714, 2.834, 6.39], [8.124, 4.241, 13.194], [9.012, 0.493, 15.706], [9.047, 9.589, 14.823], [5.54, 5.365, 10.518], [4.449, 2.034, 13.999], [0.686, 0.934, 10.088], [5.172, 2.268, 11.774], [3.457, 1.497, 5.461], [0.254, 9.726, 21.652], [3.759, 1.952, 21.86], [0.909, 7.356, 16.361], [3.692, 9.272, 18.135], [6.701, 5.235, 17.924], [7.257, 0.48, 23.241], [1.942, 3.498, 19.932], [7.253, 9.726, 21.654], [9.892, 3.674, 17.639], [0.158, 9.09, 14.762], [1.137, 9.461, 17.7], [5.505, 6.887, 23.672], [7.131, 9.437, 19.315], [3.757, 0.479, 23.239], [10.406, 5.437, 16.599], [7.39, 4.162, 19.527], [2.328, 7.523, 18.175], [2.006, 8.318, 22.137], [9.006, 3.071, 22.156], [9.004, 4.445, 23.626], [2.007, 1.63, 23.676], [0.153, 4.337, 19.525], [5.506, 8.317, 22.136], [0.54, 10.13, 19.54], [3.046, 0.702, 14.35], [7.432, 6.827, 16.326], [9.095, 1.541, 17.422], [3.976, 10.461, 19.705], [5.092, 9.053, 16.689], [7.255, 5.737, 23.251], [3.755, 5.737, 23.25], [8.925, 0.207, 18.899], [9.005, 6.886, 23.672], [5.504, 9.691, 23.603], [6.645, 8.147, 17.764], [2.003, 4.445, 23.625], [5.507, 3.069, 22.157], [5.626, 7.601, 15.203], [8.817, 8.134, 19.833], [2.11, 0.64, 19.938], [0.255, 5.736, 23.25], [1.714, 8.434, 19.933], [3.754, 4.477, 21.671], [0.256, 0.48, 23.24], [2.163, 0.461, 16.113], [8.582, 6.883, 12.799], [1.251, 7.2, 14.042], [0.255, 4.478, 21.67], [5.505, 4.445, 23.625], [7.256, 4.479, 21.67], [0.928, 5.818, 18.424], [0.256, 1.955, 21.861], [9.008, 9.69, 23.604], [2.004, 6.886, 23.67], [5.552, 3.579, 20.067], [3.756, 7.2, 21.855], [0.255, 7.2, 21.853], [9.006, 8.316, 22.137], [9.032, 6.891, 17.757], [7.175, 2.494, 18.112], [2.008, 3.069, 22.156], [9.007, 1.629, 23.678], [7.255, 7.2, 21.854], [7.258, 1.955, 21.862], [6.05, 0.703, 19.855], [6.782, 2.035, 13.55], [3.719, 4.359, 19.48], [5.509, 1.629, 23.679], [2.007, 9.692, 23.605], [5.441, 8.742, 20.089], [9.044, 3.113, 20.045], [3.751, 9.725, 21.652], [1.11, 8.697, 12.246], [3.406, 6.236, 19.245], [3.703, 6.326, 14.477], [4.318, 1.648, 18.437], [8.797, 5.632, 15.55], [5.546, 5.528, 15.981], [6.293, 8.472, 12.475], [3.864, 7.252, 16.697], [1.41, 1.568, 13.569], [0.534, 1.165, 17.739], [4.496, 9.856, 14.984], [4.444, 8.306, 13.333], [0.756, 7.904, 15.142], [1.322, 0.198, 17.093], [8.929, 6.936, 19.11], [8.158, 8.487, 15.535], [5.459, 2.115, 13.127], [5.524, 4.931, 17.22], [4.596, 6.61, 15.621], [8.907, 5.7, 19.756]]}, "structure_after_r2SCAN": {"cell_angstrom": [10.5, 10.5, 29.0], "elements": "Si O O O O Si O Si O O O O O O O O Si O O O O Si Si O Si Si Si Si O O O O O O O O O Si O O O Si Si O O O Si O Si Si Si Si O O Si O O O O O O O Si Si O O Si Si O Si O O O O O O O Hf O O O O O O Hf Hf Hf Hf Hf Hf Hf O O Hf Hf Hf Hf Hf Hf Hf Hf Hf Hf O O O O O Hf O O O Hf O O Hf O O O O O O O O O O O O O Hf O O Hf O O O O O Hf O O O O O Lu O O O O O O O O O O Lu B B B O B B B O", "tags": "00000110011001011111111110001000100000011011111001110100100101001111111022111212111212111222212111111221221221112122111222122212221122221112211211111111111111111111", "positions_angstrom": [[9.438, 1.567, 7.457], [3.667, 6.087, 7.617], [10.252, 8.343, 5.837], [7.912, 2.169, 7.61], [0.241, 3.894, 8.738], [0.338, 1.471, 12.429], [5.997, -0.554, 17.493], [0.986, 3.529, 7.365], [6.335, 0.138, 7.372], [4.037, 5.175, 11.164], [8.544, 9.242, 13.247], [3.45, 8.221, 9.14], [4.907, 9.695, 5.48], [0.914, 2.196, 11.05], [9.073, 8.654, 8.336], [1.912, 4.73, 12.635], [2.505, 5.651, 11.413], [7.601, 2.394, 11.112], [1.43, 5.527, 10.218], [1.223, 4.385, 15.214], [2.683, 9.486, 13.028], [7.761, 8.116, 12.277], [7.955, 2.518, 12.7], [2.658, 7.175, 11.929], [10.409, 5.107, 9.774], [6.342, 1.71, 7.727], [2.511, 9.424, 8.55], [1.383, 8.343, 6.04], [9.395, 1.882, 13.003], [2.467, 2.821, 7.487], [5.47, 8.047, 7.42], [5.261, 2.635, 6.911], [5.765, 3.869, 9.798], [9.355, 0.16, 6.677], [1.267, 4.969, 6.691], [10.402, 2.577, 6.601], [9.43, 6.233, 9.077], [3.481, 10.419, 5.892], [10.253, 1.352, 8.851], [1.866, 10.426, 9.635], [5.493, 6.518, 9.473], [2.72, 5.62, 6.37], [1.974, 5.296, 14.137], [9.491, 4.772, 11.1], [5.903, 1.487, 9.279], [4.306, 3.515, 17.462], [8.258, 5.273, 12.052], [7.583, 8.795, 6.091], [6.082, 9.27, 6.556], [6.082, 2.456, 10.522], [5.614, 0.785, 18.395], [9.365, 7.788, 9.658], [2.229, 6.995, 5.606], [0.102, 0.055, 11.508], [9.071, 9.065, 6.748], [2.196, 9.582, 5.321], [6.769, 5.517, 11.444], [1.453, 8.596, 7.646], [3.56, 4.339, 5.704], [8.145, 8.192, 10.693], [3.37, 10.364, 7.532], [0.22, 8.053, 10.455], [4.518, 7.212, 8.429], [3.714, 2.834, 6.39], [8.048, 4.075, 13.102], [8.797, -0.049, 15.799], [8.85, 9.098, 14.87], [5.501, 5.288, 10.489], [4.415, 1.558, 13.973], [0.642, 0.868, 10.108], [5.11, 2.137, 11.784], [3.457, 1.497, 5.461], [0.001, 8.888, 21.531], [3.505, 1.114, 21.739], [0.63, 6.734, 16.337], [3.432, 8.562, 18.083], [6.489, 4.536, 17.822], [7.004, -0.358, 23.12], [1.684, 2.721, 19.802], [7.0, 8.888, 21.533], [9.632, 3.018, 17.513], [-0.053, 8.568, 14.806], [0.937, 8.846, 17.604], [5.252, 6.049, 23.551], [6.88, 8.731, 19.263], [3.503, -0.36, 23.118], [10.183, 4.791, 16.471], [7.15, 3.446, 19.411], [2.118, 6.762, 18.093], [1.752, 7.479, 22.016], [8.753, 2.232, 22.035], [8.751, 3.606, 23.505], [1.754, 0.792, 23.555], [-0.072, 3.604, 19.403], [5.252, 7.479, 22.015], [0.275, 9.385, 19.454], [2.922, 0.345, 14.425], [7.227, 6.233, 16.224], [8.877, 0.943, 17.519], [3.696, 9.72, 19.654], [4.842, 8.398, 16.651], [7.002, 4.899, 23.13], [3.502, 4.899, 23.129], [8.68, -0.508, 18.915], [8.752, 6.048, 23.551], [5.251, 8.853, 23.482], [6.425, 7.474, 17.682], [1.75, 3.606, 23.504], [5.253, 2.231, 22.036], [5.403, 7.041, 15.111], [8.555, 7.38, 19.754], [1.841, -0.136, 19.95], [0.002, 4.898, 23.128], [1.459, 7.646, 19.818], [3.5, 3.639, 21.55], [0.003, -0.358, 23.119], [1.922, 0.01, 16.128], [8.555, 6.716, 12.748], [1.135, 6.776, 14.041], [0.001, 3.64, 21.549], [5.252, 3.607, 23.504], [7.003, 3.641, 21.549], [0.69, 5.088, 18.312], [0.002, 1.117, 21.74], [8.755, 8.851, 23.484], [1.751, 6.048, 23.549], [5.319, 2.821, 19.947], [3.502, 6.362, 21.734], [0.001, 6.362, 21.732], [8.752, 7.478, 22.016], [8.8, 6.182, 17.675], [6.897, 1.775, 18.075], [1.754, 2.231, 22.035], [8.753, 0.791, 23.557], [7.002, 6.362, 21.733], [7.004, 1.117, 21.741], [5.745, -0.016, 19.833], [6.733, 1.847, 13.537], [3.487, 3.499, 19.298], [5.255, 0.791, 23.558], [1.753, 8.854, 23.484], [5.195, 7.974, 19.983], [8.807, 2.338, 19.881], [3.498, 8.887, 21.531], [0.935, 8.481, 12.341], [3.162, 5.391, 19.098], [3.542, 5.748, 14.361], [4.015, 1.013, 18.441], [8.589, 5.049, 15.435], [5.365, 4.943, 15.879], [6.185, 8.218, 12.486], [3.635, 6.588, 16.596], [1.351, 1.329, 13.622], [0.307, 0.532, 17.837], [4.274, 9.366, 15.034], [4.303, 7.96, 13.305], [0.544, 7.368, 15.149], [1.11, -0.373, 17.098], [8.689, 6.197, 19.025], [7.957, 7.926, 15.463], [5.407, 1.847, 13.115], [5.328, 4.268, 17.086], [4.4, 6.007, 15.503], [8.683, 4.961, 19.672]]}, "run_times": ["melt and quench of 2 cells with the learned potential PET-MAD, 64 runs (164 atoms): 1,990 to 3,538 s each on 4 vCPUs (AMD EPYC, Intel Xeon).", "r²SCAN relaxation, 128 runs (164 atoms): 103 to 1,039 s each on 16 vCPUs (AMD EPYC, Intel Xeon).", "HSE06 single point, 4 runs (164 atoms): 439 to 869 s each on 16 vCPUs (AMD EPYC, Intel Xeon)."]}